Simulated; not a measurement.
{"formula": "AgCuSe", "space_group": "Cmcm", "property": "band gap under pressure", "method": {"name": "r²SCAN, from cells of slightly less and more volume with the shape and atoms relaxed, at 0 K", "program": "dft", "known_error": "In our tests of r²SCAN on nine mostly stiff crystals without moments, the gap's dE/d ln V was on average 1.0 eV from the measured one and its dE/dP 7 meV per GPa, though a soft crystal's error per GPa can be many times that."}, "notes": ["The remaining notes are on the crystal's structure and ground state.", "r²SCAN puts Cu's and Ag's filled d levels too high, so such a compound's gap is typically 0.6 to 1.1 eV too narrow, and can close."], "caution": "Some of these results are doubtful; see the notes after them.", "values": {"gap_slope_with_pressure_meV_per_GPa": 14.7, "gap_slope_with_log_volume_eV": -0.55, "least_direct_gap_slope_with_log_volume_eV": -0.56, "hydrostatic_bulk_modulus_GPa": 37.0}, "structure": {"cell": {"a": 4.073, "b": 7.248, "c": 8.142}, "sites": [["Ag", "4a", 0, 0, 0], ["Cu", "4c", 0, 0.455, 0.25], ["Se", "4c", 0, 0.7855, 0.25]], "relaxed_in": "r²SCAN", "starting_structure": "a calculated one from the Open Quantum Materials Database"}, "ground_state": {"method": "r²SCAN", "program": "dft", "energy_above_hull_meV_per_atom": 42, "band_gap_eV": 0.14, "magnetic_order": "none"}, "notes_on_the_results": {"notes": ["With 1% less and more volume (steps of 0.01 in ln V), and the shape and atoms relaxed, the pressure changes by +0.38 and −0.36 GPa, which is a bulk modulus of 37.0 GPa. Each 1% of volume changes a by 0.12%, b by 0.16% and c by 0.72%.", "The r²SCAN gap changes by +5 meV when squeezed and by −6 meV when stretched, so dE/d ln V is −0.55 eV and dE/dP is 14.7 meV per GPa.", "The least direct gap changes by +5 meV when squeezed and by −6 meV when stretched, so its dE/d ln V is −0.56 eV and its dE/dP is 15.1 meV per GPa.", "A slope of under 1 eV in the volume is within the method's error, so even its sign is unsure.", "The remaining notes are on the crystal's structure and ground state.", "Another structure of this formula, one from Alexandria in space group C2/m, lies 34 meV per atom below the crystal."]}, "run_times": {"this_property": ["r²SCAN relaxation in a fixed cell, 6 runs (6 atoms, 405 k-points): from 5 s to 13 s (both of those: 1 step) on 16 vCPUs, summing to 55 s.", "r²SCAN single point with band energies, 3 runs (6 atoms, 240 k-points): from 18 s (bands at 179 k-points) to 20 s (bands at 210 k-points) on 4 vCPUs (Intel Xeon), summing to 57 s.", "Together these used 18 vCPU-minutes."]}}